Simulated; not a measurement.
{"title": "A matched pair for the selective deposition of HfO₂: Hf(OtBu)₄, with SiMe₃(NMe₂) as the inhibitor, on Cu(111) and on HfO₂", "precursor": "Hf(OtBu)₄ [tetrakis(tert-butoxo)hafnium]", "inhibitor": "SiMe₃(NMe₂) [(dimethylamino)trimethylsilane]", "co-reactant": "H₂O [water]", "series": ["Selective deposition: each precursor, after SiMe₃(NMe₂) [(dimethylamino)trimethylsilane], on two surfaces. The first is bare Cu(111), and the second is amorphous HfO₂ with 6.7 OH per nm²", "Selective deposition: Hf(OtBu)₄ [tetrakis(tert-butoxo)hafnium], after each inhibitor, on two surfaces. The first is bare Cu(111), and the second is amorphous HfO₂ with 6.7 OH per nm²"], "method": "Plane-wave PAW DFT, on periodic slabs. Learned potentials quenched any glass and proposed the poses and paths, and r²SCAN+rVV10 refined the lowest, so it gives the structures, bond lengths and charges. The other functionals' energies are single points on those structures, with hybrids only where the slab has a gap. A lower pose or path may exist, and only a few sorts of first reaction were searched. On a layer those were up to three sorts at what is left of the surface, and one attack on the inhibitor.", "known_errors": "Such calculations failed our test of whether they predict a measured selectivity. A kinetic rule, which we fixed beforehand, turned their energies into a call of growth on one surface, on the other, or with no selectivity. It was right for 22 of 50 published cases (44%), where always saying “no selectivity” is right for 25. Of the 25 selective cases it got 6 and had 3 backwards, and it called 9 of the other 25 selective. Where all the functionals agreed it was right for 19 of 38. On 24 further cases it got 11, as does that same guess. This tests the slabs, the energies and that rule together, and says nothing of any one energy's accuracy. The simpler comparisons of rates that are given here weren't tested themselves, and neither they nor the methods' agreement should be read as a forecast of whether or where a film grows. Each surface is one small, ideal patch, which is taken to stay as it is. A rate is that of the most reactive site that was found, however scarce, so a face with few such sites can seem as reactive as one with many. Steps, grain boundaries, dirt, later reactions, the precursor's decomposition in the gas and the growth of nuclei are left out, so a ratio of first steps' rates isn't a film's selectivity. This method's transition states missed our check against measurements: r²SCAN+rVV10 put 18 of 19, mostly of small molecules on silicon and metals, lower against the gas than experiments do, and was off by 0.38 eV on average (76% of their mean size, or 3.7 decades in a rate at 250 °C), and rev-vdW-DF2 by 0.30 eV (59%). A second check judged r²SCAN+rVV10's mean errors by pass marks that we fixed beforehand. Its measurements are mostly of small molecules, and its desorptions mostly of weakly bound ones, near 200 K. The 55 free-energy barriers to desorption from metals were 22% off, mostly too high, which passes, but is no better than guessing one value for all (rev-vdW-DF2 was 30% off, mostly too low, and misses). Without Au and Ag r²SCAN+rVV10's error is 32%, which would miss. The 31 on bare oxides and graphite were 18% off, which passes (rev-vdW-DF2 was 29% off, and misses). The 20 prefactors of desorption were 1.5 decades off, mostly too high, which only just passes, but is no better than guessing one value for all. The 16 free-energy barriers to a first reaction on metals were 26% off, mostly too low, which misses (rev-vdW-DF2 was 26% off, mostly too low, and misses). The 14 free-energy barriers to a layer's decomposition on metals were 51% off, mostly too high, which misses, and is no better than guessing one value for all (rev-vdW-DF2 was 50% off, and misses). The worst was four times too high, in a perfect layer that left its fragments no free site, and 3 more layers gave no value. The 10 chances that a precursor reacts at a collision were 4.2 decades off, too high in 8, which misses, and is no better than guessing one value for all (rev-vdW-DF2 was 4.0 decades off, too high in 8, and misses). About half of those references are our estimates from the dose that saturates a face, whereas the calculation is for its best site. The 12 chances that H₂ or CH₄ reacts at a collision with a metal were 1.6 decades off, too high in 12, which passes (rev-vdW-DF2 was 1.0 decades off, too high in 10, and passes). The 43 full layers' densities were 27% off, which misses. On metals the outcome was right for 42 of 43 molecules that react on heating, and 18 of 27 that leave whole, which misses. Another 5 of its slowest cases hadn't ended. No rate was checked for a precursor of Mo, Ru or Hf, on a native oxide, or for any precursor on a layer.", "definitions": "Energies are electronic ones, in eV, with no zero-point term. A binding energy, a top and a reaction energy count from the surface and the molecule apart, and are negative where they lie lower. A reaction's top is its highest saddle, or what stands in for one, and its products may lie higher still. Its barrier is that top above the whole molecule's bound state, as it's given. No barrier was searched between that state and the gas or a path's start, so the desorption barrier is taken as the binding's size. A reaction's values are those of the site where its path was followed, and its product may lie lower at another. A table of the fastest reaction's rates takes each method's own fastest at each temperature. But on a layer each reaction's way in from the gas was followed too, and gives the top where it's the harder step. A layer's loss counts from the intact layer, with any co-reactant apart. It's that of one of the better-held molecules, so a weaker one may go sooner, and the last ones later. A method that has no value for it is given r²SCAN+rVV10's in the fates. Those and the uptakes are a freshly dosed layer's, before any co-reactant. A star marks what is bound to the surface, and ·H a molecule or ligand that has taken up a hydrogen.", "rates": {"about": "Rates are by transition-state theory, from each named method's energies on r²SCAN+rVV10's structures, with a value for each temperature. The spread is the range of the methods' logarithms. rev-vdW-DF2 and optB88-vdW are close kin, so their agreement shows little. Gases are ideal, with their translation, rigid rotation, symmetry number and spin. Calculated vibrations are r²SCAN+rVV10's harmonic ones, of the whole molecule and of the surface's light atoms that it engages. A small imaginary one counts as real, and any under 50 cm⁻¹ is raised to that. Estimated vibrations come from a rule of ours, which turns a gas's rigid motions into soft vibrations and is fitted to calculated ones, so their prefactors are only typical ones. On 919 calculated states, most of them outside that fit, it misses the free energy's thermal part by 12% on average (about 13-fold in a rate at 280 °C), and by far more with bulky ligands, so it's shifted to match a like calculated state where there is one. For a bulky precursor that is bonded or reacting on an insulator's layer, that shift instead comes from fits of ours to how tightly its structure is held, made on about 4,000 calculated states. With each face left out in turn, they miss those states' thermal part by 5% on average (about threefold in a rate at 250 °C). They're less sure in the most crowded states, and at a top that is no saddle. Every site is taken to cover 0.2 nm², to match the calculated one, to ignore its neighbours and to trap each molecule that strikes it while it's empty. Desorption follows from that by detailed balance. “At once” marks a constant over kT/h, about 10¹³ s⁻¹, where this theory fails and no spread is given. A reaction's rate is how fast an unreacted site is converted for good, if that were its only reaction. A product can fall back until its by-product leaves, or until a further step uses it up, which is assumed to take a second. Only the time that a site spends unreacted is counted, so a rate can exceed that step's. A layer's group that leaves as a molecule counts as lost only once it's in the gas. An H atom that splits off an arriving molecule on a metal is assumed not to return. The rate includes the wait for a molecule, so it can't exceed the collisions, and methods that all reach that limit may still differ on the barrier. Tunnelling, other conformers and a weakly bound molecule's free gliding are left out, so the spread isn't the whole error. These are single steps on an ideal face, and not rates of growth.", "celsius": [150, 250, 350], "pressures_Pa": {"precursor": 10, "inhibitor": 100, "co-reactant": 100}}, "surfaces": {"Cu(111)": {"is": "bare Cu(111)", "work_function_eV": {"r²SCAN+rVV10": 4.94}}, "HfO₂": {"is": "amorphous HfO₂ with 6.7 OH per nm²", "note": "This is one patch of 1.2 nm² of one glass, whose sites differ from each other and from other patches'.", "slab's_band_edges_from_the_vacuum_eV": {"r²SCAN+rVV10": {"highest_filled": -5.68, "lowest_empty": -1.39}, "HSE06-D3(BJ)": {"highest_filled": -6.37, "lowest_empty": -1.07}}}}, "precursor_on_the_clean_surfaces": {"Cu(111)": {"cell": "1.48 nm², 108 atoms before the gas, 3×3 k-points and 540 eV", "whole_molecule": {"held_by": "4 bonds between its Hf and the face's Cu and 2 bonds between its O and the face's Cu", "shortest_distances_Å": {"its Hf to the face's Cu": 2.94, "its O to the face's Cu": 2.05}, "its_most_stretched_bond": "Hf–O, by 10%", "bader_charge_of_the_bound_molecule_e": -0.1, "binding_energy_eV": {"r²SCAN+rVV10": -1.62, "rev-vdW-DF2": -0.87, "optB88-vdW": -1.29, "spread": "0.75 eV (46%)"}, "vibrations": "calculated", "desorption": {"log10_prefactor_per_second_at_250_C": 22.0, "log10_rate_constant_per_second": {"r²SCAN+rVV10": [2.8, 6.5, 8.9], "rev-vdW-DF2": [11.7, "at once", "at once"], "optB88-vdW": [6.7, 9.7, 11.6], "spread": [8.9, null, null]}}}, "fastest_reaction_by_r²SCAN+rVV10_at_250_C": {"equation": "Hf(OtBu)₄ → Hf(OtBu)₃* + OtBu*", "doubts": ["Some of these results are doubtful; see the notes after them."], "sort": "scission of its Hf–OtBu bond", "lengths_at_its_top_Å": {"Hf–O, parting": 3.09}, "bader_charge_of_the_gas's_atoms_at_its_end_e": -0.12, "barrier_eV": {"r²SCAN+rVV10": 0.59, "rev-vdW-DF2": 0.52, "optB88-vdW": 0.53, "spread": "0.07 eV (12%)"}, "top_eV": {"r²SCAN+rVV10": -1.03, "rev-vdW-DF2": -0.35, "optB88-vdW": -0.76, "spread": "0.68 eV (66%)"}, "reaction_energy_eV": {"r²SCAN+rVV10": -1.97, "rev-vdW-DF2": -1.26, "optB88-vdW": -1.66, "spread": "0.71 eV (36%)"}, "vibrations": "calculated", "log10_prefactor_per_second_at_250_C": 13.8, "notes_on_the_results": {"doubts": ["By r²SCAN+rVV10 at 250 °C its product mostly falls back, so its rate rests on the assumed further step, and would be higher if that is quicker, as when its parts move apart on the metal or one of them desorbs.", "On its path the molecule comes near its periodic image, so the values include that contact.", "Its reaction energy is that of a lower form of the product, to which no way was calculated."]}}, "log10_rate_of_the_fastest_reaction_per_site_per_second": {"r²SCAN+rVV10": [4.1, 3.0, 0.1], "rev-vdW-DF2": [-1.0, -3.8, -5.7], "optB88-vdW": [3.6, 0.0, -2.5], "spread": [5.1, 6.8, 5.8]}, "other_reactions": [{"equation": "Hf(OtBu)₄ → C₁₆H₃₅HfO₄* + H*, by C–H scission", "doubts": ["Some of these results are doubtful; see the notes after them."], "r²SCAN+rVV10": {"top_eV": -0.35, "reaction_energy_eV": -1.03}, "notes_on_the_results": {"doubts": ["Its reaction energy is that of a lower form of the product, to which no way was calculated."]}}]}, "HfO₂": {"cell": "2.39 nm², 210 atoms before the gas, 1×1 k-points and 540 eV", "whole_molecule": {"held_by": "2 bonds between its Hf and the face's O, 1 bond between its O and the face's Hf and 3 hydrogen bonds between its O and the face's H", "shortest_distances_Å": {"its Hf to the face's O": 2.16, "its O to the face's Hf": 2.27, "its O to the face's H": 1.61}, "its_most_stretched_bond": "Hf–O, by 17%", "bader_charge_of_the_bound_molecule_e": 0.02, "binding_energy_eV": {"r²SCAN+rVV10": -2.5, "rev-vdW-DF2": -1.85, "optB88-vdW": -2.44, "HSE06-D3(BJ)": -2.52, "ωB97M-V": -2.71, "spread": "0.86 eV (34%)"}, "vibrations": "calculated", "desorption": {"log10_prefactor_per_second_at_250_C": 25.4, "log10_rate_constant_per_second": {"r²SCAN+rVV10": [-3.1, 2.4, 6.1], "rev-vdW-DF2": [4.8, 8.7, 11.4], "optB88-vdW": [-2.4, 3.0, 6.5], "HSE06-D3(BJ)": [-3.2, 2.3, 6.0], "ωB97M-V": [-5.5, 0.4, 4.4], "spread": [10.3, 8.3, 7.0]}}}, "fastest_reaction_by_r²SCAN+rVV10_at_250_C": {"equation": "O–H* + Hf(OtBu)₄ → O–Hf(OtBu)₃* + tBuOH", "sort": "exchange of its OtBu with the face's O–H", "lengths_at_its_top_Å": {"O–H, parting": 1.21, "H–O, forming": 1.22, "Hf–O, forming": 2.18}, "barrier_eV": {"r²SCAN+rVV10": 0.43, "rev-vdW-DF2": 0.34, "optB88-vdW": 0.39, "HSE06-D3(BJ)": 0.38, "ωB97M-V": 0.58, "spread": "0.24 eV (56%)"}, "top_eV": {"r²SCAN+rVV10": -2.08, "rev-vdW-DF2": -1.5, "optB88-vdW": -2.05, "HSE06-D3(BJ)": -2.13, "ωB97M-V": -2.12, "spread": "0.63 eV (30%)"}, "reaction_energy_with_the_by_product_in_the_gas_eV": {"r²SCAN+rVV10": -1.41, "rev-vdW-DF2": -1.07, "optB88-vdW": -1.36, "HSE06-D3(BJ)": -1.52, "ωB97M-V": -1.38, "spread": "0.45 eV (32%)"}, "desorption_barrier_of_the_by_product_eV": {"r²SCAN+rVV10": 0.82, "rev-vdW-DF2": 0.6, "optB88-vdW": 0.87, "HSE06-D3(BJ)": 0.81, "ωB97M-V": 0.93, "spread": "0.33 eV (40%)"}, "vibrations": "calculated", "log10_prefactor_per_second_at_250_C": 13.3, "notes_on_the_results": {"doubts": ["A neighbouring proton served, and at the path's end its group hasn't got the reacting group's own in return."]}}, "log10_rate_of_the_fastest_reaction_per_site_per_second": {"r²SCAN+rVV10": [4.1, 4.0, 4.0], "rev-vdW-DF2": [4.1, 4.0, 3.7], "optB88-vdW": [4.1, 4.0, 4.0], "HSE06-D3(BJ)": [4.1, 4.0, 4.0], "ωB97M-V": [4.1, 4.0, 4.0], "spread": [0.0, 0.0, 0.3]}, "other_reactions": [{"equation": "Hf(OtBu)₄ → Hf(OtBu)₃* + OtBu*", "doubts": ["Its top is the highest structure on the lowest way through all that DFT's search calculated, and may be no true saddle.", "Some of these results are doubtful; see the notes after them."], "r²SCAN+rVV10": {"top_eV": -1.57, "reaction_energy_eV": -1.97}, "notes_on_the_results": {"doubts": ["At 250 °C its product mostly falls back.", "Its reaction energy is that of a lower form of the product, to which no way was calculated."]}}]}}, "inhibitor_on_the_clean_surfaces": {"Cu(111)": {"cell": "0.88 nm², 64 atoms before the gas, 4×4 k-points and 510 eV", "whole_molecule": {"held_by": "no bond or hydrogen bond, going by distances", "shortest_distances_Å": {"its N to the face's Cu": 2.36}, "its_most_stretched_bond": "Si–N, by 4%", "bader_charge_of_the_bound_molecule_e": 0.0, "binding_energy_eV": {"r²SCAN+rVV10": -0.93, "rev-vdW-DF2": -0.66, "optB88-vdW": -0.81, "spread": "0.27 eV (29%)"}, "vibrations": "calculated", "desorption": {"log10_prefactor_per_second_at_250_C": 18.0, "log10_rate_constant_per_second": {"r²SCAN+rVV10": [7.8, 9.7, 11.0], "rev-vdW-DF2": [11.0, 12.4, "at once"], "optB88-vdW": [9.2, 10.9, 12.0], "spread": [3.2, 2.7, null]}}}, "fastest_reaction_by_r²SCAN+rVV10_at_250_C": {"equation": "SiMe₃(NMe₂) → C₅H₁₄NSi* + H*, by C–H scission", "doubts": ["Some of these results are doubtful; see the notes after them."], "sort": "scission of one of its C–H bonds", "lengths_at_its_top_Å": {"C–H, parting": 2.1}, "bader_charge_of_the_gas's_atoms_at_its_end_e": -0.26, "barrier_eV": {"r²SCAN+rVV10": 0.96, "rev-vdW-DF2": 0.87, "optB88-vdW": 0.94, "spread": "0.09 eV (9%)"}, "top_eV": {"r²SCAN+rVV10": 0.03, "rev-vdW-DF2": 0.21, "optB88-vdW": 0.13, "spread": "0.18 eV"}, "reaction_energy_eV": {"r²SCAN+rVV10": -0.37, "rev-vdW-DF2": -0.09, "optB88-vdW": -0.17, "spread": "0.28 eV (76%)"}, "vibrations": "calculated", "log10_prefactor_per_second_at_250_C": 13.2, "notes_on_the_results": {"doubts": ["By r²SCAN+rVV10 at 250 °C its H could return within a second, so its rate holds only if that H is carried off."]}}, "log10_rate_of_the_fastest_reaction_per_site_per_second": {"r²SCAN+rVV10": [0.8, 0.7, 0.7], "rev-vdW-DF2": [-1.3, -1.0, -0.8], "optB88-vdW": [-0.3, -0.2, -0.1], "spread": [2.1, 1.7, 1.5]}, "other_reactions": [{"equation": "SiMe₃(NMe₂) → SiMe₃* + NMe₂*", "r²SCAN+rVV10": {"top_eV": 0.87, "reaction_energy_eV": -0.45}}]}, "HfO₂": {"cell": "1.19 nm², 105 atoms before the gas, 1×1 k-points and 540 eV", "whole_molecule": {"held_by": "1 bond between its N and the face's Hf", "shortest_distances_Å": {"its N to the face's Hf": 2.73}, "its_most_stretched_bond": "Si–N, by 4%", "bader_charge_of_the_bound_molecule_e": 0.02, "binding_energy_eV": {"r²SCAN+rVV10": -1.17, "rev-vdW-DF2": -0.89, "optB88-vdW": -1.18, "HSE06-D3(BJ)": -1.27, "ωB97M-V": -1.31, "spread": "0.42 eV (36%)"}, "vibrations": "calculated", "desorption": {"log10_prefactor_per_second_at_250_C": 19.3, "log10_rate_constant_per_second": {"r²SCAN+rVV10": [6.9, 9.3, 10.9], "rev-vdW-DF2": [10.4, 12.1, "at once"], "optB88-vdW": [6.9, 9.3, 10.9], "HSE06-D3(BJ)": [5.8, 8.4, 10.1], "ωB97M-V": [5.3, 8.0, 9.8], "spread": [5.1, 4.1, null]}}}, "fastest_reaction_by_r²SCAN+rVV10_at_250_C": {"equation": "O–H* + SiMe₃(NMe₂) → O–SiMe₃* + HNMe₂", "sort": "exchange of its NMe₂ with the face's O–H", "lengths_at_its_top_Å": {"O–H, parting": 1.67, "H–N, forming": 1.04, "Si–O, forming": 1.85}, "barrier_eV": {"r²SCAN+rVV10": 0.76, "rev-vdW-DF2": 0.59, "optB88-vdW": 0.73, "HSE06-D3(BJ)": 0.84, "ωB97M-V": 0.98, "spread": "0.39 eV (51%)"}, "top_eV": {"r²SCAN+rVV10": -0.41, "rev-vdW-DF2": -0.29, "optB88-vdW": -0.45, "HSE06-D3(BJ)": -0.43, "ωB97M-V": -0.33, "spread": "0.16 eV (39%)"}, "reaction_energy_with_the_by_product_in_the_gas_eV": {"r²SCAN+rVV10": -0.96, "rev-vdW-DF2": -0.85, "optB88-vdW": -0.94, "HSE06-D3(BJ)": -1.02, "ωB97M-V": -0.95, "spread": "0.17 eV (18%)"}, "desorption_barrier_of_the_by_product_eV": {"r²SCAN+rVV10": 0.95, "rev-vdW-DF2": 0.84, "optB88-vdW": 1.01, "HSE06-D3(BJ)": 0.97, "ωB97M-V": 0.93, "spread": "0.17 eV (18%)"}, "vibrations": "calculated", "log10_prefactor_per_second_at_250_C": 11.8}, "log10_rate_of_the_fastest_reaction_per_site_per_second": {"r²SCAN+rVV10": [1.0, 0.4, -0.1], "rev-vdW-DF2": [-0.4, -0.8, -1.0], "optB88-vdW": [1.5, 0.7, 0.2], "HSE06-D3(BJ)": [1.0, 0.5, 0.0], "ωB97M-V": [-0.3, -0.4, -0.8], "spread": [1.9, 1.5, 1.2]}, "other_reactions": [{"equation": "SiMe₃(NMe₂) → SiMe₃* + NMe₂*, with further changes of bonds", "doubts": ["Some of these results are doubtful; see the notes after them."], "r²SCAN+rVV10": {"top_eV": 0.26, "reaction_energy_eV": -1.41}, "notes_on_the_results": {"doubts": ["Bonds other than its own changed too, and the energies include that.", "Its reaction energy is that of a lower form of the product, to which no way was calculated."]}}]}}, "inhibitor_layers": {"Cu(111)": {"form": "a layer of SiC₅H₁₄N from SiMe₃(NMe₂), held by C–Cu bonds (SiMe₃(NMe₂) → SiC₅H₁₄N* + ½ H₂)", "height_Å": 6.2, "bonds_to_the_face": {"C–Cu": {"for_each_molecule": 1.5, "mean_Å": 2.17}, "N–Cu": {"for_each_molecule": 0.2, "mean_Å": 2.19}}, "share_of_the_face_hidden_from_above": 0.98, "widest_opening_from_above_Å": 0.5, "widest_opening_with_one_missing_Å": 5.2, "energy_of_adding_the_first_eV": {"r²SCAN+rVV10": -0.1, "rev-vdW-DF2": 0.21, "optB88-vdW": 0.15, "spread": "0.31 eV (310%)"}, "notes_on_the_results": {"doubts": ["By r²SCAN+rVV10 this form wouldn't be taken up in 100 s at 100 Pa and then stay for a second, between 100 and 300 °C, so the layer may not form.", "At 200 °C, with the inhibitor at 100 Pa and what it gives off at 0.1 Pa, this layer's free energy is about 2.2 eV a cell above that of the clean face, by r²SCAN+rVV10 and a lone molecule's thermal terms. So it would fill only with more of the inhibitor, or less of that gas."]}}, "HfO₂": {"height_Å": 3.5, "bonds_to_the_face": {"Si–O": {"for_each_molecule": 1.0, "mean_Å": 1.66}}, "share_of_the_face_hidden_from_above": 0.76, "widest_opening_from_above_Å": 3.5, "widest_opening_with_one_missing_Å": 5.1, "face's_protons_left_in_the_cell": {"O–H": 5}, "energy_of_adding_the_first_eV": {"r²SCAN+rVV10": -1.02, "rev-vdW-DF2": -0.89, "optB88-vdW": -1.01, "HSE06-D3(BJ)": -1.08, "ωB97M-V": -1.03, "spread": "0.19 eV (19%)"}, "loss_by_heat": {"equation": "C₃H₉OSi* + H* → C₃H₁₀OSi", "top_eV": {"r²SCAN+rVV10": 0.8, "rev-vdW-DF2": 0.73, "optB88-vdW": 0.74, "HSE06-D3(BJ)": 0.8, "ωB97M-V": 0.88, "spread": "0.15 eV (19%)"}, "note": "In r²SCAN+rVV10 its top is crossed far faster than this, and the rate is set by the escape of what leaves.", "reaction_energy_with_the_by_product_adsorbed_eV": {"r²SCAN+rVV10": 0.79, "rev-vdW-DF2": 0.72, "optB88-vdW": 0.72, "HSE06-D3(BJ)": 0.78, "ωB97M-V": 0.82, "spread": "0.10 eV (13%)"}, "reaction_energy_with_the_by_product_in_the_gas_eV": {"r²SCAN+rVV10": 2.28, "rev-vdW-DF2": 2.02, "optB88-vdW": 2.25, "HSE06-D3(BJ)": 2.31, "ωB97M-V": 2.36, "spread": "0.34 eV (15%)"}, "vibrations": "calculated", "log10_rate_per_molecule_per_second": {"r²SCAN+rVV10": [-7.8, -2.8, 0.5], "rev-vdW-DF2": [-4.7, -0.3, 2.6], "optB88-vdW": [-7.4, 0.8], "HSE06-D3(BJ)": [-8.2, -3.1, 0.3], "ωB97M-V": [-8.7, -3.6, -0.1]}}, "loss_by_H₂O": {"equation": "C₃H₉OSi* + H₂O → C₃H₁₀OSi + OH*", "top_eV": {"r²SCAN+rVV10": 0.07, "rev-vdW-DF2": 0.14, "optB88-vdW": 0.12, "HSE06-D3(BJ)": 0.21, "ωB97M-V": 0.15, "spread": "0.14 eV"}, "reaction_energy_with_the_by_product_in_the_gas_eV": {"r²SCAN+rVV10": 0.47, "rev-vdW-DF2": 0.45, "optB88-vdW": 0.6, "HSE06-D3(BJ)": 0.62, "ωB97M-V": 0.55, "spread": "0.17 eV (36%)"}, "vibrations": "calculated", "log10_rate_per_molecule_per_second": {"r²SCAN+rVV10": [0.6, 1.0, 1.1], "rev-vdW-DF2": [0.1, 0.3, 0.5], "optB88-vdW": [0.1, 0.5, 0.7], "HSE06-D3(BJ)": [-0.7, -0.3, 0.0], "ωB97M-V": [-0.4, 0.3, 0.5], "spread": [1.3, 1.3, 1.1]}}}}, "precursor_on_a_full_layer": {"Cu(111)": "It wasn't calculated, since this layer isn't shown to stay at any of these temperatures, by any of the methods.", "HfO₂": {"note": "These take the layer as given, though r²SCAN+rVV10 doesn't show it to stay at 350 °C.", "cell": "1.19 nm², with 141 atoms in the slab and its layer, 1×1 k-points and a cutoff of 540 eV", "doubts": ["Some of these results are doubtful; see the notes after them."], "not_searched": ["The clean face's reaction Hf(OtBu)₄ → Hf(OtBu)₃* + OtBu* wasn't searched here."], "whole_molecule": {"held_by": "no bond or hydrogen bond, going by distances", "shortest_distances_Å": {"its H to an inhibitor's H": 2.13}, "height_of_its_Hf_above_the_undisturbed_layer's_highest_heavy_atom_Å": 1.6, "bader_charge_of_the_bound_molecule_e": 0.0, "binding_energy_eV": {"r²SCAN+rVV10": -0.98, "rev-vdW-DF2": -0.83, "optB88-vdW": -1.4, "HSE06-D3(BJ)": -1.09, "ωB97M-V": -1.14, "spread": "0.57 eV (58%)"}, "vibrations": "estimated", "desorption": {"log10_prefactor_per_second_at_250_C": 20.8, "log10_rate_constant_per_second": {"r²SCAN+rVV10": [10.5, 12.5, "at once"], "rev-vdW-DF2": [12.2, "at once", "at once"], "optB88-vdW": [5.5, 8.4, 10.4], "HSE06-D3(BJ)": [9.2, 11.4, 12.9], "ωB97M-V": [8.5, 10.9, 12.5], "spread": [6.7, null, null]}}}, "fastest_reaction_by_r²SCAN+rVV10_at_250_C": {"equation": "O–H* + Hf(OtBu)₄ → O–Hf(OtBu)₃* + tBuOH", "doubts": ["Some of these results are doubtful; see the notes after them."], "sort": "exchange of its OtBu with the face's O–H", "lengths_at_its_top_Å": {"O–H, parting": 1.2, "H–O, forming": 1.23, "Hf–O, forming": 2.18}, "barrier_eV": {"r²SCAN+rVV10": 1.49, "rev-vdW-DF2": 1.58, "optB88-vdW": 1.42, "HSE06-D3(BJ)": 1.63, "ωB97M-V": 1.48, "spread": "0.21 eV (14%)"}, "top_eV": {"r²SCAN+rVV10": 0.51, "rev-vdW-DF2": 0.75, "optB88-vdW": 0.02, "HSE06-D3(BJ)": 0.54, "ωB97M-V": 0.34, "spread": "0.73 eV (143%)"}, "reaction_energy_with_the_by_product_in_the_gas_eV": {"r²SCAN+rVV10": 0.69, "rev-vdW-DF2": 0.74, "optB88-vdW": 0.28, "HSE06-D3(BJ)": 0.56, "ωB97M-V": 0.53, "spread": "0.46 eV (67%)"}, "desorption_barrier_of_the_by_product_eV": {"r²SCAN+rVV10": 0.54, "rev-vdW-DF2": 0.33, "optB88-vdW": 0.63, "HSE06-D3(BJ)": 0.4, "ωB97M-V": 0.68, "spread": "0.35 eV (65%)"}, "vibrations": "calculated and estimated", "log10_prefactor_per_second_at_250_C": 10.4, "notes_on_the_results": {"doubts": ["Its saddle wasn't followed down to the reactants and the products.", "The search drew one of the face's own O atoms 2.2 Å up, and the energies include that. No barrier to that was calculated.", "The search drew one of the face's own O atoms 2.3 Å up in the products, and the energies include that. No barrier to that was calculated.", "Other bonds changed too, or an inhibitor was pushed up, and the energies include that."]}}, "log10_rate_of_the_fastest_reaction_per_site_per_second": {"r²SCAN+rVV10": [-12.5, -11.4, -10.6], "rev-vdW-DF2": [-15.3, -13.7, -12.5], "optB88-vdW": [-6.7, -6.7, -6.6], "HSE06-D3(BJ)": [-12.8, -11.7, -10.8], "ωB97M-V": [-10.4, -9.7, -9.2], "spread": [8.6, 7.0, 5.9]}, "other_reactions": [{"equation": "O–[C₃H₉Si]* + Hf(OtBu)₄ → O–Hf(OtBu)₃* + [C₃H₉Si]OtBu, where the inhibitor's group is in square brackets", "r²SCAN+rVV10": {"top_eV": 1.08, "reaction_energy_with_the_by_product_in_the_gas_eV": -0.38}}], "notes_on_the_results": {"doubts": ["The bound precursor comes within 2.7 Å of its periodic image, so its energy includes that contact."]}}}, "precursor_on_a_layer_with_one_molecule_missing": {"Cu(111)": "It wasn't calculated, since this layer isn't shown to stay at any of these temperatures, by any of the methods.", "HfO₂": {"note": "These take the layer as given, though r²SCAN+rVV10 doesn't show it to stay at 350 °C.", "cell": "1.19 nm², with 129 atoms in the slab and its layer, 1×1 k-points and a cutoff of 540 eV", "doubts": ["Some of these results are doubtful; see the notes after them."], "not_searched": ["The clean face's reaction Hf(OtBu)₄ → Hf(OtBu)₃* + OtBu* wasn't searched here."], "whole_molecule": {"held_by": "no bond or hydrogen bond, going by distances", "shortest_distances_Å": {"its H to the face's Hf": 3.2}, "height_of_its_Hf_above_the_undisturbed_layer's_highest_heavy_atom_Å": 0.6, "bader_charge_of_the_bound_molecule_e": 0.0, "binding_energy_eV": {"r²SCAN+rVV10": -1.26, "rev-vdW-DF2": -1.1, "optB88-vdW": -1.69, "HSE06-D3(BJ)": -1.46, "ωB97M-V": -1.43, "spread": "0.59 eV (47%)"}, "vibrations": "estimated", "desorption": {"log10_prefactor_per_second_at_250_C": 20.8, "log10_rate_constant_per_second": {"r²SCAN+rVV10": [7.1, 9.8, 11.5], "rev-vdW-DF2": [9.1, 11.4, 12.9], "optB88-vdW": [2.0, 5.6, 8.1], "HSE06-D3(BJ)": [4.8, 7.9, 9.9], "ωB97M-V": [5.2, 8.2, 10.2], "spread": [7.1, 5.8, 4.8]}}}, "fastest_reaction_by_r²SCAN+rVV10_at_250_C": {"equation": "O–H* + Hf(OtBu)₄ → O–Hf(OtBu)₃* + tBuOH", "doubts": ["Some of these results are doubtful; see the notes after them."], "sort": "exchange of its OtBu with the face's O–H", "lengths_at_its_top_Å": {"O–H, parting": 1.22, "H–O, forming": 1.21, "Hf–O, forming": 2.22}, "barrier_eV": {"r²SCAN+rVV10": 1.53, "rev-vdW-DF2": 1.65, "optB88-vdW": 1.55, "HSE06-D3(BJ)": 1.63, "ωB97M-V": 1.54, "spread": "0.12 eV (8%)"}, "top_eV": {"r²SCAN+rVV10": 0.26, "rev-vdW-DF2": 0.55, "optB88-vdW": -0.14, "HSE06-D3(BJ)": 0.17, "ωB97M-V": 0.12, "spread": "0.69 eV (265%)"}, "reaction_energy_with_the_by_product_in_the_gas_eV": {"r²SCAN+rVV10": -0.33, "rev-vdW-DF2": -0.14, "optB88-vdW": -0.66, "HSE06-D3(BJ)": -0.57, "ωB97M-V": -0.47, "spread": "0.52 eV (158%)"}, "desorption_barrier_of_the_by_product_eV": "The products lie under 0.1 eV higher apart than where the path ended, which may be a strained state.", "vibrations": "calculated and estimated", "log10_prefactor_per_second_at_250_C": 10.0, "notes_on_the_results": {"doubts": ["Other bonds changed too, or an inhibitor was pushed up, and the energies include that."]}}, "log10_rate_of_the_fastest_reaction_per_site_per_second": {"r²SCAN+rVV10": [-10.2, -9.6, -9.2], "rev-vdW-DF2": [-13.7, -12.4, -11.5], "optB88-vdW": [-7.5, -5.8, -6.0], "HSE06-D3(BJ)": [-9.2, -8.7, -8.4], "ωB97M-V": [-8.5, -8.2, -8.0], "spread": [6.2, 6.6, 5.5]}, "other_reactions": [{"equation": "O–[C₃H₉Si]* + Hf(OtBu)₄ → O–Hf(OtBu)₃* + [C₃H₉Si]OtBu, where the inhibitor's group is in square brackets", "doubts": ["Some of these results are doubtful; see the notes after them."], "r²SCAN+rVV10": {"top_eV": 0.6, "reaction_energy_with_the_by_product_in_the_gas_eV": -0.41}, "notes_on_the_results": {"doubts": ["Its saddle wasn't followed down to the reactants and the products."]}}], "notes_on_the_results": {"doubts": ["The bound precursor comes within 2.7 Å of its periodic image, so its energy includes that contact."]}}}, "comparison": {"about": "These are calculated steps on ideal slabs, and no forecast of whether or where a film grows, even where the methods agree. A rule that we built on such steps called 22 of 50 published cases of selective deposition rightly (44%), where always saying “no selectivity” gets 25. What follows comes from the same states as the rates above. The precursor's uptake is how often an empty site gains it for at least a second. Where the bound molecule stays that long, every collision is assumed to count, less any that a calculated saddle before that state turns back. Otherwise it's the collisions times the chance of its likeliest reaction that leaves its central atom there. It has a range where a product can fall back or carry that atom off, or where the whole molecule, if it ignored its neighbours, would fill most sites but leaves within a second, as the further step that uses that state up takes a second or no time. Where r²SCAN+rVV10 has a by-product leave within that second, its calculated exit is the further step, and gives no range. By our own criterion the inhibitor stays where a lone molecule takes the layer's form within 100 s at 100 Pa, and then can't return to the gas within a second. A form that loses an H to a metal, or an acidic one to a bare metallic nitride's N or a metal's adsorbed O (whose hop to the metal is assumed), stays instead unless it's over 0.2 eV uphill in free energy, with that H adsorbed or gone as H₂ at 0.1 Pa, and always where we lack the H's energy. The layer is then taken to be complete, unless heat removes one of its molecules, or takes one over the top of a scission on a metal (other than a β hydrogen's), within a second, which may only thin it, and the precursor then has no rate. Nor has it where a form that wouldn't last crosses such a top, or loses one of two fragments other than H, sooner than it returns to the gas. Otherwise, where no form stays the surface is taken to be clean, though a few molecules may still break there, and where only another form does, whose layer wasn't calculated, the precursor has no rate. A layer is full by our own cut-off on what a further molecule gains, and a missing molecule's site is as it was before the inhibitor came. Further bonds, cross-links and reactions of a molecule's leftover ligands are left out, and only a few sorts of loss were searched. A form that has given off a by-product is assumed not to return, though on a hydroxylated oxide it might, by taking a neighbouring OH's proton.", "the_inhibitor's_fate": {"Cu(111)": {"r²SCAN+rVV10": ["doesn't stay", "doesn't stay", "doesn't stay"], "rev-vdW-DF2": ["doesn't stay", "doesn't stay", "doesn't stay"], "optB88-vdW": ["doesn't stay", "doesn't stay", "doesn't stay"]}, "HfO₂": {"r²SCAN+rVV10": ["stays", "stays", "thins or decomposes"], "rev-vdW-DF2": ["stays", "stays", "thins or decomposes"], "optB88-vdW": ["stays", "stays", "thins or decomposes"], "HSE06-D3(BJ)": ["stays", "stays", "thins or decomposes"], "ωB97M-V": ["stays", "stays", "stays"]}}, "log10_of_the_precursor's_uptake_on_Cu(111)_over_that_on_HfO₂": {"without the inhibitor": {"r²SCAN+rVV10": [0.0, -1.0, "-3.9 to -0.2"], "rev-vdW-DF2": [-5.1, "-7.8 to -4.9", "-9.4 to -5.1"], "optB88-vdW": [-0.5, "-4.0 to -1.0", "-6.5 to -2.1"], "spread": [5.1, 6.8, 5.5]}}, "at_250_C": {"the inhibitor": "By r²SCAN+rVV10, on Cu(111) the inhibitor doesn't stay, and on HfO₂ it stays. On HfO₂ heat removes a better-held molecule of the layer in about 10^3 s (C₃H₉OSi* + H* → C₃H₁₀OSi, +2.3 eV). What that leaves can differ from the calculated gap. On HfO₂ H₂O removes a better-held molecule of the layer in about 10^-1 s (C₃H₉OSi* + H₂O → C₃H₁₀OSi + OH*, +0.5 eV). What that leaves can differ from the calculated gap. On HfO₂ one more molecule would still lower the free energy, by about 0.8 eV, so a real layer is probably denser, and may block better. The film's own surface is like HfO₂, so in this model further doses of the inhibitor would fare on the film as they do there.", "without the inhibitor": "By r²SCAN+rVV10, on Cu(111) the precursor is taken up by reacting (Hf(OtBu)₄ → Hf(OtBu)₃* + OtBu*), at about 10^3 s⁻¹. On HfO₂ the precursor is taken up by reacting (O–H* + Hf(OtBu)₄ → O–Hf(OtBu)₃* + tBuOH), at about 10^4 s⁻¹. Its calculated uptake is at least tenfold faster on HfO₂ by all 3 methods. It's over 1 s⁻¹ on both by r²SCAN+rVV10 and optB88-vdW."}}, "run_times": {"about": "Measured hours of all the calculations that this pair draws on, most of which other records share. A card is a GPU.", "programs": ["dft", "dft", "PET-MAD-S 1.6.0", "dft-python", "simple-dftd3 1.7"], "r²SCAN+rVV10": {"core_hours": 4048.71}, "rev-vdW-DF2": {"core_hours": 173.42}, "optB88-vdW": {"core_hours": 201.15}, "HSE06-D3(BJ)": {"core_hours": 58.94, "card_hours": 0.38}, "ωB97M-V": {"core_hours": 286.21, "card_hours": 1.03}, "searches, and other runs": {"core_hours": 928.98, "card_hours": 0.31}}}